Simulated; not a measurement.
{"formula": "PrOCl", "space_group": "P4/nmm", "property": "refractive index and optical absorption", "method": {"name": "r²SCAN by independent particles, moved to HSE06's gap, without excitons, local fields, phonons or spin–orbit coupling", "program": "our DFT code"}, "notes": ["The 4f electrons of Pr are held in the core, so every transition from or to them is missing, and the real crystal can absorb light below these onsets.", "The remaining notes are on the crystal's structure and ground state.", "Pr is calculated as trivalent, with its 4f electrons held in the core, so their moment and levels are left out. Its PAW file is pslibrary's, regenerated with an added f projector that was set by agreement with VASP.", "The gap in r²SCAN is usually too narrow, but the 4f levels that are left out, above all Pr's and Tb's, can really lie inside a wide gap, and make the real one narrower still."], "values": {"refractive_index_at_long_wavelengths": 1.99, "electronic_permittivity": 3.94, "refractive_index_at_589_nm": 2.02, "refractive_index_at_589_nm_by_polarisation": {"across c": 2.03, "along c": 1.99}, "birefringence_at_long_wavelengths": 0.037, "birefringence_at_589_nm": 0.04, "abbe_number": 42, "onset_of_direct_absorption_at_1_per_μm_eV": 6.64, "onset_above_band_gap_eV": 0.65, "onset_of_direct_absorption_at_10_per_μm_eV": 6.86, "direct_absorption_at_589_nm_per_μm": 0, "efficiency_of_an_ideal_solar_cell_0.5_μm_thick_by_direct_absorption_percent": 0.0}, "structure": {"origin_choice": 2, "cell": {"a": 4.092, "c": 6.847}, "sites": [["Pr", "2c", 0.25, 0.25, 0.175], ["O", "2a", 0.75, 0.25, 0], ["Cl", "2c", 0.25, 0.25, 0.6284]], "relaxed_in": "r²SCAN", "starting_structure": "a measured one from the Crystallography Open Database"}, "ground_state": {"method": "r²SCAN", "program": "our DFT code", "energy_above_hull_meV_per_atom": 0, "magnetic_order_without_4f_moments": "none"}, "notes_on_the_results": {"notes": ["Every transition is moved up by 0.87 eV, which makes the least direct gap 5.99 eV, as in HSE06. That is also its band gap.", "The transition across r²SCAN's least direct gap, at Γ, is forbidden or nearly so: its Kane energy 2|p|²/m is under 0.01 eV. The first transition at that point whose mean Kane energy is 1 eV or more lies 1.44 eV higher.", "Direct absorption that is under 1 per μm, but can still matter in a thick piece, begins at the least direct gap of 5.99 eV.", "Some polarisation reaches 1 per μm at 6.62 eV, and at 6.82 eV all of them do, a spread of 0.21 eV. By axis, it is first reached at 6.62 eV across c and 6.82 eV along c.", "Up to 13 eV, the mean ε₂, smoothed, has a peak of 9.6 at 8.8 eV.", "The onsets share the error of HSE06's gap. In our tests on crystals other than halides to which it gave 4 to 6 eV, HSE06 missed 14 measured band gaps by 0.4 eV on average, nearly always too narrow, and 28 edges of absorption by as much, either way."], "on_the_method": {"known_error": "We have no test with 4f electrons held in the core, and in our tests on 54 other crystals with direct gaps over 1.2 eV, it missed the refractive index measured below the gap by 3% on average."}}, "run_times": {"this_property": ["Our DFT code, HSE06 single point with band energies (6 atoms, 75 k-points, bands at 9 k-points): 44 s on 16 vCPUs (AMD EPYC).", "Our DFT code, r²SCAN single point with independent-particle optics, 2 runs (6 atoms, 150 k-points): 4 s (1 k-point for the optics, 24 empty bands) and 54 s (34 empty bands) on 4 vCPUs (AMD EPYC).", "Together these used 16 vCPU-minutes."]}}